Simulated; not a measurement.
{"formula": "C10H6Br2O2", "space_group": "P2_1/c", "property": "orbital make-up of the electronic states", "method": {"name": "r²SCAN+rVV10, with Löwdin's projections of the states", "program": "our DFT code", "known_error": "In our tests on 61 crystals, our DFT code and VASP agreed within 0.05 eV on a centre and 1 point on a share nine times in ten, but another choice of orbitals often changes a share by 10 to 60% of itself, and typically moves a centre by 0.1 eV, or by 0.3 for an early metal's d and 0.7 for a metal's p."}, "notes": ["Our DFT code projects the states on free atoms' orbitals, made orthogonal by Löwdin's method, and our own script averages over energy, so counts and shares are approximate.", "A shell's centre is the mean energy of the middle 80% of its filled states, over all its element's atoms, and its marks are the means around their 10% and 90% points. Its count includes its share of the bonds, so a formally empty shell has one too.", "What a shell has below the lowest energy that is counted, as in the 2s bands of N, O and F, is left out, so its count can be short.", "Energies are from the valence-band top, and states are counted down to −12 eV. A shell may have gaps between its marks, so its centre is a mean and needn't be a level. Weight in a distant band can pull a mark far out, and the centre too.", "The shares of the highest filled and the lowest empty state are means over any states that are degenerate with them. Those within 0.3 eV can differ, since a flatter band nearby can outweigh that state.", "The rest of the states lies in shells that aren't named, such as most elements' outer s, or in no orbital, as between the atoms.", "These states are calculated without spin–orbit coupling, which would split Br 4p.", "The remaining notes are on the crystal's structure and ground state.", "In a crystal of molecules, the gap in r²SCAN+rVV10 was typically 35 to 45% narrower than by G₀W₀ in our tests."], "structure": {"cell": {"a": 8.094, "b": 10.114, "c": 11.793, "beta": 96.96}, "sites": [["C", "4e", -0.0047, 0.2165, 0.4664], ["C", "4e", 0.0238, 0.0263, 0.2109], ["C", "4e", 0.0388, 0.1565, 0.9187], ["C", "4e", 0.071, 0.5901, 0.6632], ["C", "4e", 0.1238, 0.1598, 0.5474], ["C", "4e", 0.1341, 0.5795, 0.3235], ["C", "4e", 0.1945, 0.1, 0.9528], ["C", "4e", 0.2436, 0.5178, 0.406], ["C", "4e", 0.2702, 0.2231, 0.5754], ["C", "4e", 0.4066, 0.1648, 0.6546], ["H", "4e", 0.109, 0.0766, 0.2747], ["H", "4e", 0.1055, 0.0628, 0.5827], ["H", "4e", 0.193, 0.6331, 0.6869], ["H", "4e", 0.1717, 0.6699, 0.2848], ["H", "4e", 0.3651, 0.559, 0.4345], ["H", "4e", 0.371, 0.0687, 0.6847], ["O", "4e", 0.1391, 0.6608, 0.0633], ["O", "4e", 0.3072, 0.1585, 0.0332], ["Br", "4e", 0.3951, 0.6406, 0.9223], ["Br", "4e", 0.4596, 0.2252, 0.2911]], "relaxed_in": "r²SCAN+rVV10", "starting_structure": "a measured one from the Crystallography Open Database"}, "values": {"filled_shells": {"C 2p": {"electrons_per_atom": 2.6, "centre_eV": -4.76, "lower_mark_eV": -9.2, "upper_mark_eV": -0.8}, "H 1s": {"electrons_per_atom": 0.7, "centre_eV": -5.59, "lower_mark_eV": -9.5, "upper_mark_eV": -2.9}, "O 2p": {"electrons_per_atom": 4.4, "centre_eV": -3.96, "lower_mark_eV": -8.5, "upper_mark_eV": -0.2}, "Br 4p": {"electrons_per_atom": 5.0, "centre_eV": -1.97, "lower_mark_eV": -5.3, "upper_mark_eV": -0.8}}, "shares_within_0.3_eV_of_the_valence_band_top_percent": {"O 2p": 52, "C 2p": 39, "Br 4p": 5, "the rest": 3}, "shares_within_0.3_eV_of_the_conduction_band_bottom_percent": {"C 2p": 65, "O 2p": 19, "Br 4p": 11, "the rest": 5}, "shares_of_the_highest_filled_state_percent": {"C 2p": 64, "O 2p": 31, "Br 4p": 4, "the rest": 1}, "shares_of_the_lowest_empty_state_percent": {"C 2p": 67, "O 2p": 18, "Br 4p": 10, "the rest": 5}}, "ground_state": {"method": "r²SCAN+rVV10", "program": "our DFT code", "energy_above_hull_meV_per_atom": 286, "magnetic_order": "none"}, "notes_on_the_results": {"notes": ["The remaining notes are on the crystal's structure and ground state.", "Its volume ends 6% smaller than in the measured structure from which it began. The calculation leaves out thermal and zero-point expansion."]}, "run_times": {"this_property": ["Our DFT code, r²SCAN+rVV10 single point with density of states (80 atoms, 3×3×3 k-mesh, 210-point k-mesh for the density of states): 7.4 min on 16 vCPUs (Intel Xeon)."]}}